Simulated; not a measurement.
{"formula": "Nb3Al2N", "space_group": "P4_132", "property": "surface energy and work function", "of": {"face": "(1 1 0)", "termination": "2 Nb, with 2 Al at 0.13 Å beneath it as cut"}, "method": {"name": "r²SCAN on a slab", "program": "dft", "known_error": "In our r²SCAN tests, work functions were 0.2 eV too low on average and up to 0.7 (37 faces of 16 crystals), and five elements' mean surface energies within 21% of measurement; compounds' are untested."}, "notes": ["The surface stress is rough: in our test on one face of a metal, it went from 0.8 to 1.9 N/m with the mesh and the thickness.", "The cut breaks 34.3 Nb–Al (2.88 to 3.00 Å), 11.4 Nb–Nb (2.97 Å), 5.7 Al–Al (2.60 Å) and 5.7 Nb–N (2.20 Å) bonds per nm², for the two new faces together.", "The slab is bare and stoichiometric. A learned potential (PET-OMat) chose its cut and starting positions, from which r²SCAN relaxed it. A reconstruction may have been missed, and no other thickness was tried."], "values": {"surface_energy_J_per_m2": 2.31, "work_function_eV": 4.08, "tensile_surface_stress_averaged_over_directions_N_per_m": 1.6, "outer_atoms_move_out_from_slab_middle_A": {"Nb": -0.2}}, "structure": {"cell": {"a": 7.036}, "sites": [["Nb", "12d", 0.125, 0.2051, 0.4551], ["Al", "8c", 0.0716, 0.0716, 0.0716], ["N", "4a", 0.375, 0.375, 0.375]], "relaxed_in": "r²SCAN", "starting_structure": "a calculated one from the Materials Project", "slab": {"atoms": 72, "thickness_A": 14.9, "surface_cell": {"a": 7.04, "b": 9.95, "gamma": 90.0}}}, "ground_state": {"method": "r²SCAN", "program": "dft", "energy_above_hull_meV_per_atom": 0, "magnetic_order": "none"}, "run_times": {"this_property": ["The learned potential PET-OMat, first guess at the structure, which DFT may not use (24 atoms): 12 s on 4 vCPUs (AMD EPYC).", "The learned potential PET-OMat, screening and relaxations of candidate slabs, 5 runs: from 48 s (at most 112 atoms, 1 face) to 2.5 min (at most 200 atoms, 3 faces) on 16 vCPUs (AMD EPYC), summing to 7.0 min.", "r²SCAN relaxation in a fixed cell (72 atoms, 24 k-points, cell with vacuum, 5 steps): 6 s on one H100 GPU.", "r²SCAN relaxation in a fixed cell, 3 runs (cell with vacuum, 6 steps): from 31 s to 1.9 min (both of those: 72 atoms, 16 k-points) on 16 vCPUs (AMD EPYC), summing to 3.3 min.", "r²SCAN single point, 6 runs: from 2.1 min (72 atoms, 36 k-points, cell with vacuum) to 14 min (24 atoms, 672 k-points) on 4 vCPUs, summing to 37 min.", "r²SCAN single point (72 atoms, 36 k-points, cell with vacuum): 1.7 min on 16 vCPUs (AMD EPYC).", "Together these used 5.7 vCPU-hours and 6 s of an H100.", "These runs were for 4 cuts of its faces together."]}}